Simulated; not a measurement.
{"formula": "Sr4Fe3MoO12", "space_group": "Im-3m", "property": "orbital make-up of the electronic states", "method": {"name": "r²SCAN+U (U = 2.5 eV on Fe and 2.7 eV on Mo), with Löwdin's projections of the states", "program": "our DFT code", "known_error": "In our tests on eleven compounds of Cr to Ni, VASP's U, which acts on other orbitals than our DFT code's, gave the d states 1 to 9 points more of the valence edge, in one made the lowest empty state another band's, and moved the d states' centre up by up to 0.4 eV and the anion's p down by up to 0.6 in the five where those were compared, while another choice of orbitals often changes a share by 10 to 60% of itself."}, "notes": ["Our DFT code projects the states on free atoms' orbitals, made orthogonal by Löwdin's method, and our own script averages over energy, so counts and shares are approximate.", "A shell's centre is the mean energy of the middle 80% of its filled states, over all its element's atoms, and its marks are the means around their 10% and 90% points. Its count includes its share of the bonds, so a formally empty shell has one too.", "What a shell has below the lowest energy that is counted, as in the 2s bands of N, O and F, is left out, so its count can be short.", "Energies are from the valence-band top, and states are counted down to −12 eV. A shell may have gaps between its marks, so its centre is a mean and needn't be a level. Weight in a distant band can pull a mark far out, and the centre too.", "The U lowers the filled states of the shell that it acts on and raises the empty ones, so these figures depend on its size.", "The shares of the highest filled and the lowest empty state are means over any states that are degenerate with them. Those within 0.3 eV can differ, since a flatter band nearby can outweigh that state.", "The rest of the states lies in shells that aren't named, such as most elements' outer s, or in no orbital, as between the atoms. Most metals' empty p shells aren't projected on, so their neighbours' counts and shares take in part of that weight.", "The empty d shell of Sr is projected on for the shares, and not for the counts.", "The d shell of Sr is wide enough to take in part of the neighbours' states, so its weight in the filled states can be too high.", "The remaining notes are on the crystal's structure and ground state.", "In our tests on oxides, the gap in r²SCAN with a U missed measured ones by 0.5 eV on average, and was about as often too wide as too narrow.", "r²SCAN+U can choose the wrong magnetic order, or give one to a crystal that really has none."], "caution": "The crystal's structure or ground state is in some doubt; see the notes after the results.", "structure": {"cell": {"a": 7.845}, "sites": [["Sr", "8c", 0.25, 0.25, 0.25], ["Fe", "6b", 0, 0.5, 0.5], ["Mo", "2a", 0, 0, 0], ["O", "12d", 0.25, 0, 0.5], ["O", "12e", 0.2415, 0, 0]], "relaxed_in": "r²SCAN+U (U = 2.5 eV on Fe and 2.7 eV on Mo)", "starting_structure": "a calculated one from the Alexandria database"}, "values": {"filled_shells": {"Fe 3d": {"electrons_per_atom": 5.6, "centre_eV": -5.93, "lower_mark_eV": -7.3, "upper_mark_eV": -2.1}, "Mo 4d": {"electrons_per_atom": 3.3, "centre_eV": -5.58, "lower_mark_eV": -6.9, "upper_mark_eV": -3.7}, "O 2p": {"electrons_per_atom": 5.1, "centre_eV": -2.91, "lower_mark_eV": -5.9, "upper_mark_eV": -1.0}}, "shares_within_0.3_eV_of_the_valence_band_top_percent": {"O 2p": 75, "Fe 3d": 20, "the rest": 4}, "shares_within_0.3_eV_of_the_conduction_band_bottom_percent": {"O 2p": 68, "Fe 3d": 27, "the rest": 5}, "shares_of_the_highest_filled_state_percent": {"O 2p": 73, "Fe 3d": 22, "the rest": 5}, "shares_of_the_lowest_empty_state_percent": {"O 2p": 70, "Fe 3d": 26, "the rest": 4}}, "ground_state": {"method": "r²SCAN+U", "program": "our DFT code", "energy_above_hull_meV_per_atom": 14, "magnetic_order": "antiferromagnetic"}, "notes_on_the_results": {"notes": ["The remaining notes are on the crystal's structure and ground state.", "Another structure of this formula, one from the Materials Project in space group P4/mmm, lies 6 meV per atom below the crystal.", "In its magnetic order, a distortion strains the crystal by up to 1.0% and shifts atoms by up to 0.05 Å, which is averaged out in the structure that is given."]}, "run_times": {"this_property": ["Our DFT code, r²SCAN+U single point with density of states, 2 runs (40 atoms, 4×4×4 k-mesh, 7×7×7 k-mesh for the density of states, spin-polarised): 82 to 92 s each on 16 vCPUs (AMD EPYC).", "Of these, the runs added for the analysis of the shells (methods run: r²SCAN+U) used 22 vCPU-minutes.", "Of these, the runs added for the analysis of the band edges (methods run: r²SCAN+U) used 25 vCPU-minutes.", "A calculation may also rest on runs that weren't added for it."]}}